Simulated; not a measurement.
{"title": "Electromigration: the electrons' wind on Si as it jumps into a vacancy of IrSi", "method": "Plane-wave PAW DFT, at 570 eV with a Fermi–Dirac smearing of 0.1 eV and no spin–orbit coupling, in a cell of 128 sites at the cold lattice. r²SCAN relaxed this named jump's ends, from shaken starts, and its path, by a nudged elastic band of five images that also tried three routes to the side, and searched its start and top for lower electronic states. Other routes through the crystal weren't searched here. On a spline through that band, and with no further relaxation, 21 images gave self-consistent Hamiltonians on 4×4×4 k-points, which the program projected on s, p and d orbitals on 2×2×2. The highest energy is that of a parabola through the top three. The wind is from our own script, and not from that program. It sets each Hamiltonian into the infinite crystal, solves for the scattered waves at the Fermi level (broadened by 0.06 eV) to all orders, fills them as a current would with one relaxation time for all, and sums their work on the atom and its yielding neighbours. Between images it interpolates the Hamiltonians by a cubic, and takes more points of that wherever the force peaks. PBEsol, RPBE and LAK take the same path, scaled to each one's own volume of the crystal, and start from the same spin state. This is a jump in the bulk, whereas atoms in a thin line mostly move along its boundaries and faces. LAK's energies aren't given.", "our tests": "From cells of 64 sites to ones of 108 or 125, r²SCAN's K changed by 1 to 11% for the own atoms of Al, Cu and Mo, by 9 µΩ·cm (over half of a value near zero) for Rh's, and by 40% for Ni in NiAl. From about 100 sites to twice as many, it changed by 7% for that jump and by 4% for one of Al in CuAl2. Twice as many images changed it by 2% or less for Mn in Cu and Nb in Al3Nb, by 3 and 12 µΩ·cm (17% and nearly all, of values near zero) for Ir in IrAl and Rh in RhSi, and by 6 to 48% for Co in Cu, Rh, Ir, W and Co2Si, whose electronic state seems to switch on the way. A band of 11 images changed it by at most 5% in five crooked jumps, and twice the broadening raised Mo's by 11%. On unrelaxed jumps in PBEsol, a rough second route through the program's own linear response gave the force at the top within about 15% in Cu and Al and 35% in Mo. The single relaxation time is untested, and matters most where electrons and holes nearly cancel.", "lab check": "This method missed its lab check. Against 14 firmly measured effective charges times resistivities, nearly all in noble or simple metals, the main method had the wrong sign in 1 (sodium, whose cold cell distorted), and erred by a factor of 1.7 on average, with a wrong sign counted as tenfold. Against 14 less certain ones it had the wrong sign in 4, and the factor was 3.3. In transition metals its sign was wrong in 3 of 4. Most measurements include the direct force, and laboratories differ severalfold. We found none for Ru, Mo, Rh, Ir, W or a compound.", "host": {"formula": "IrSi", "structure": "MnP type", "space group": "Pnma (62)", "a, b and c in r²SCAN, Å": [5.538, 3.266, 6.258]}, "jump": {"sites": "from the Si site to another", "length, Å": 3.61, "in units of a, b and c": [0.14, -0.5, -0.5], "its path, in r²SCAN": "With its copies this jump leads only within layers. By itself it then carries matter only that way, so K along the jump needn't be that of the drift. The path bends 0.8 Å off the straight line."}, "result": {"about": "K is the current's work over the whole jump, divided by the jump's length, the charge e and the current density. It's negative where the atom is pushed along the electrons' flow, towards the anode, and K over the metal's resistivity is the wind's part of this jump's effective charge Z*. The field's direct force isn't in it. An element's measured Z* combines all the jumps that carry it through the crystal, and a solute's also has the flow of vacancies around it.", "the wind's coefficient K, in µΩ·cm, for a current along the jump": {"r²SCAN": 277, "PBEsol": 246, "RPBE": 241, "LAK": 327}, "K with the Fermi level 0.05 eV lower and higher, in r²SCAN": [204, 354], "direction": "As calculated, with the current along the jump, the wind pushes it against the electrons' flow in each method, and their range is 32% of their mean. K's real sign may be the opposite, since this method often had the wrong sign against the few, uncertain measurements in transition metals. This record's doubts may reach the sign too.", "K for other currents, over the jump's length in their direction, in r²SCAN": {"along b": 46, "along c": 362}, "the size of its mean force at 10 MA/cm², in r²SCAN, eV/µm": 0.28, "the highest energy over the start, with no current, eV": {"r²SCAN": 1.59, "PBEsol": 1.64, "RPBE": 1.48}, "rates": {"about": "The common logarithm of (kT/h) exp(−E/kT), per second, for this jump once the vacancy is there, with the highest energy as E. The prefactor is assumed, so it may be a power of ten or two off. In our tests, larger cells changed such barriers by up to 7%, or by up to about 2.5 powers of ten at 105 °C.", "105 °C": {"r²SCAN": -8.3, "PBEsol": -9.0, "RPBE": -6.8}, "400 °C": {"r²SCAN": 1.2, "PBEsol": 0.9, "RPBE": 2.1}}}, "along the path, in r²SCAN": {"the atom's progress along the jump at each image, Å": [-0.03, 0.05, 0.15, 0.32, 0.57, 0.86, 1.14, 1.33, 1.47, 1.6, 1.8, 2.07, 2.39, 2.71, 3.0, 3.25, 3.44, 3.56, 3.61, 3.62, 3.6], "energy at each image, eV": [0.0, 0.05, 0.17, 0.49, 1.04, 1.34, 1.29, 1.33, 1.47, 1.58, 1.58, 1.54, 1.48, 1.29, 0.93, 0.57, 0.32, 0.23, 0.17, 0.07, 0.0], "K in each stretch between images, µΩ·cm (none where the atom advances under 0.08 Å, though the work there counts in the whole)": [null, 416, 378, 251, 173, 202, 322, 631, 885, 594, 214, 34, 15, 107, 346, 570, 596, null, null, null], "its nearest atoms in r²SCAN, Å": {"at the start": ["1 Ir at 2.39", "1 Ir at 2.40", "1 Ir at 2.43", "1 Ir at 2.46", "1 Ir at 2.51", "1 Ir at 2.54", "1 Si at 2.66", "1 Si at 2.77"], "at the top": ["1 Ir at 2.30", "1 Ir at 2.36", "1 Ir at 2.40", "1 Si at 2.45", "1 Ir at 2.46", "1 Ir at 2.49", "1 Si at 2.49"]}, "the whole defect's resistivity, µΩ·cm per at.%": {"by our script, with Ziman's formula, along the jump": {"at the start": 213.0, "at the middle image": 225.0}}}, "doubts": ["Some of these results are doubtful; see the notes after them."], "series": ["The electrons' wind on the host atoms in conductors for wiring"], "structures, in r²SCAN": {"crystal": {"primitive vectors, Å": [[0.0, -3.2657, 0.0], [-5.5375, 0.0, 0.0], [0.0, 0.0, -6.2583]], "atoms, Å": ["Si -4.5337 -2.4493 -2.7296", "Si -1.0038 -0.8164 -3.5287", "Si -1.765 -2.4493 -0.3996", "Si -3.7726 -0.8164 -5.8587", "Ir -5.5312 -2.4493 -4.9746", "Ir -0.0064 -0.8164 -1.2837", "Ir -2.7624 -2.4493 -4.4129", "Ir -2.7751 -0.8164 -1.8454"], "supercell, in primitive vectors": [[-2, 2, 0], [-2, -2, 0], [-2, 0, 2]]}, "the jump's two sites, Å": [[-4.5337, -2.4493, -2.7296], [-3.7726, -4.0821, -5.8587]], "the atom and its nearest at the start, from its first site": ["Si -0.04 -0.015 0.028", "Ir -1.014 -1.551 1.579", "Ir -1.019 0.012 -2.16", "Ir -1.063 1.684 1.434", "Ir 1.792 -0.112 -1.617", "Ir 1.73 -1.499 1.008", "Ir 1.71 1.6 0.905", "Si -2.003 -1.65 -0.728", "Si -2.119 1.608 -0.819", "Si -0.015 -3.211 0.13", "Si -0.026 3.226 -0.092", "Si 0.752 1.436 -3.151", "Si -2.799 0.003 2.318", "Si 0.682 1.677 3.118", "Si 2.742 0.053 2.476", "Si 0.74 -1.593 3.328", "Si 3.461 1.524 -0.786", "Si 3.493 -1.591 -0.688", "Ir 1.804 -3.124 -1.55", "Ir 1.734 3.112 -1.756"], "the atom and its nearest at the top, from its first site": ["Si 0.394 -1.383 -1.131", "Ir 1.874 0.291 -1.689", "Ir -0.958 0.203 -2.229", "Ir 1.787 -3.301 -1.534", "Si -2.023 -1.5 -0.776", "Ir 1.758 -1.562 0.912", "Si -0.042 -3.354 0.327", "Ir -0.948 -3.28 -2.035", "Ir -0.982 -1.398 1.471", "Si 3.54 -1.608 -0.818", "Si 0.744 1.651 -3.235", "Si 2.791 -0.064 -3.834", "Si -2.015 1.626 -0.726", "Si 2.698 -3.12 -3.763", "Ir -1.042 -1.633 -4.791", "Si 0.776 -4.836 -3.057", "Ir 1.774 1.842 0.918", "Si -2.007 -4.93 -0.75", "Ir -1.074 1.714 1.483", "Si 0.78 -1.503 3.19", "Si -2.725 -0.034 -3.918"]}, "notes_on_the_results": {"doubts": ["Even the cell's outer half moves by 0.12 Å (rms), so the strain fills the cell. The host may have distorted as a whole, and then neither K nor the energies are a lone jump's."]}, "run_times": ["r²SCAN relaxation of the perfect crystal (8 atoms): 26 s on 8 vCPUs (AMD EPYC).", "r²SCAN relaxations and nudged elastic band in the DFT code (127 atoms): 11,812 s on 16 vCPUs (AMD EPYC).", "r²SCAN single points along a jump, with their models in local orbitals, in the DFT code (127 atoms): 19,710 s on 32 vCPUs (Intel Xeon).", "PBEsol stresses of the perfect crystal, for its volume, in the DFT code (8 atoms): 37 s on 8 vCPUs (AMD EPYC).", "PBEsol single points along a jump, with their models in local orbitals, in the DFT code (127 atoms): 7,240 s on 32 vCPUs (AMD EPYC).", "RPBE stresses of the perfect crystal, for its volume, in the DFT code (8 atoms): 37 s on 8 vCPUs (AMD EPYC).", "RPBE single points along a jump, with their models in local orbitals, in the DFT code (127 atoms): 6,707 s on 32 vCPUs (AMD EPYC).", "LAK stresses of the perfect crystal, for its volume, in the DFT code (8 atoms): 60 s on 8 vCPUs (AMD EPYC).", "LAK single points along a jump, with their models in local orbitals, in the DFT code (127 atoms): 16,763 s on 32 vCPUs (Intel Xeon).", "r²SCAN residual resistivity in the DFT code (127 atoms): 719 s on 16 vCPUs (AMD EPYC)."]}